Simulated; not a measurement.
{"formula": "La5AgSi3", "space_group": "P-62m", "property": "electric field gradients and quadrupole couplings", "method": {"name": "r²SCAN", "program": "dft", "known_error": "In our tests on 74 crystals, none a known magnet or with a U, 83 quadrupole couplings lay typically 10% from the measured ones, but small ones can be far off, and in four salts with nearly degenerate d orbitals Fe's Mössbauer splittings were mostly 1.6 to 3 times too large."}, "notes": ["The gradients are for atoms at rest. Vzz is the tensor's principal value of largest size. A coupling is the size of eQVzz/h, for the isotope's tabulated quadrupole moment Q (Stone, IAEA, INDC(NDS)-0833, 2021). A site's number counts its element's sites in the structure's order.", "The gradients are those of the magnetic state, whose order, uneven filling of the orbitals or slight distortion can give a site a gradient or an asymmetry that the structure's symmetry forbids. Where it makes a site's atoms differ, the largest is given. An NQR line leaves out the hyperfine field of that order, which would split it.", "The remaining notes are on the crystal's structure and ground state.", "r²SCAN can give a metal moments that are too large, or that the real one lacks, and can choose the wrong order."], "caution": "Some of these results are doubtful; see the notes after them.", "structure": {"cell": {"a": 9.279, "c": 6.756}, "sites": [["La", "3f", 0.2697, 0, 0], ["La", "3g", 0.7016, 0, 0.5], ["La", "4h", "1/3", "2/3", 0.2329], ["Ag", "2e", 0, 0, 0.2892], ["Si", "3f", 0.6174, 0, 0], ["Si", "3g", 0.3656, 0, 0.5]], "relaxed_in": "r²SCAN", "starting_structure": "a guess, made by putting other elements into another crystal's structure, and relaxing or resizing it with learned potentials"}, "values": {"sites": {"La1": {"Vzz_1e21_V_per_m2": -5.07, "asymmetry": 0.6, "Vzz_axis": "at right angles to c", "isotope": "139La", "quadrupole_coupling_size_MHz": 25.2, "highest_NQR_line_MHz": 5.2}, "La2": {"Vzz_1e21_V_per_m2": 3.3, "asymmetry": 0.47, "Vzz_axis": "at right angles to c", "isotope": "139La", "quadrupole_coupling_size_MHz": 16.4, "highest_NQR_line_MHz": 3.44}, "La3": {"Vzz_1e21_V_per_m2": 11.2, "asymmetry": 0.0, "Vzz_axis": "along c (towards a neighbouring La)", "isotope": "139La", "quadrupole_coupling_size_MHz": 55.7, "highest_NQR_line_MHz": 11.9}, "Ag": {"Vzz_1e21_V_per_m2": -2.19, "asymmetry": 0.0}, "Si1": {"Vzz_1e21_V_per_m2": 1.42, "asymmetry": 0.8}, "Si2": {"Vzz_1e21_V_per_m2": 1.3, "asymmetry": 0.33}}}, "ground_state": {"method": "r²SCAN", "program": "dft", "energy_above_hull_meV_per_atom": 91, "magnetic_order": "ferromagnetic"}, "notes_on_the_results": {"notes": ["At Ag, Si1 and Si2, a coarser mesh of k-points may change the gradient by up to a quarter, or by 0.04 × 10²¹ V/m² where it is small.", "Where the asymmetry is near 1, Vzz's sign and axis say little.", "The remaining notes are on the crystal's structure and ground state.", "The crystal's relaxation began in space group P6_3/mcm with 18 atoms in the primitive cell, and didn't keep that symmetry."]}, "run_times": {"this_property": ["r²SCAN single point with electric field gradients, 2 runs (36 atoms, spin-polarised): 2.6 min (75 k-points) and 4.2 min (144 k-points) on 16 vCPUs (Intel Xeon)."]}}